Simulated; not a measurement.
{"formula": "Sr2Zr3O8", "space_group": "C2/m", "property": "point defect", "of": {"defect": "Pr on Sr's site"}, "method": {"name": "r²SCAN supercell at one k-point, searched from several starting structures in PBEsol, corrected for its size, and set against HSE06's band edges, with the 4f electrons of Pr held in the core, as many as Pr³⁺ has", "program": "VASP 6.6.1, with our DFT code for the band edges and the permittivity, and pydefect 0.10.1 for the correction", "known_error": "This sort of defect wasn't checked systematically, but donors' levels deeper than 0.1 eV were 0.4 eV from measured ones on average, and anion vacancies' 0.6 eV; any level at which the 4f shell of Pr gains or loses an electron is missing, and so is any charge that needs one; formation energies were 0.5 eV off for Schottky and Frenkel pairs, nearly all in halides, and a like calculation of neutral oxygen vacancies was 0.8 eV off."}, "notes": ["Charges from +1 to −1 were calculated, in a supercell of 65 atoms whose images lie 10.0 Å apart. There, at one mean-value k-point, away from Γ, VASP relaxed ten defect structures with PBEsol, and then, with r²SCAN, the best at each charge that the defect held. A relaxation stops, often at its first step in the second functional, once it is predicted to gain under 4 meV more in the first or 8 meV in the second, and that gain is counted. One that runs out of steps may have up to 50 meV left. The size correction (after Kumagai and Oba) uses a static permittivity of 9.8 to 19.8 by axis.", "The remaining notes are on the crystal's structure and ground state.", "The gap in r²SCAN is typically 20 to 30% too narrow, by our tests."], "caution": "Some of these results are doubtful; see the notes after them.", "values": {"host_band_gap_eV": 5.5, "stable_charges": [1, 0], "further_charges_may_be_stable": true, "transition_levels": [{"charges": "+1/0", "above_valence_band_eV": 4.87, "below_conduction_band_eV": 0.64, "kind": "electron localised at the defect"}], "formation_energy_with_fermi_level_at_valence_band_top_eV": {"+1": -4.69, "0": 0.17}, "formation_energy_with_fermi_level_in_mid_gap_eV": -1.94, "growth_for_these_energies": {"favours_the_defect": "most", "chemical_potentials_from_elements_at_0_K_eV": {"Pr": -1.09, "Sr": -1.27}, "in_equilibrium_with": ["the phases into which the crystal would decompose, in its place", "solid SrZrO₃ from the Materials Project", "solid Sr₂Zr₇O₁₆ from the Materials Project", "solid ZrO (structure by analogy)", "solid Pr₂Zr₂O₇ from the Materials Project"]}, "unpaired_electrons_outside_4f_shells": {"+1": 0, "0": 1}, "capture_of_a_carrier": {"charge_before": 0, "captures": "hole", "zero_phonon_line_eV": 4.87, "relaxation_energy_eV": 0.96, "mean_phonon_energy_meV": 64, "huang_rhys_factor": 15.0, "classical_barrier_to_nonradiative_capture_eV": 4.0, "emission_peak_if_radiative_eV": 3.91, "emission_width_at_300_K_eV": 0.63}}, "structure": {"cell": {"a": 11.857, "b": 6.581, "c": 5.492, "beta": 110.93}, "sites": [["Sr", "4i", 0.2801, 0, 0.842], ["Zr", "2a", 0, 0, 0], ["Zr", "4h", 0, 0.2631, 0.5], ["O", "4i", 0.0966, 0, 0.4079], ["O", "4i", 0.3972, 0, 0.5465], ["O", "8j", 0.1037, 0.2163, 0.8916]], "relaxed_in": "r²SCAN", "starting_structure": "a guess, made by putting other elements into a structure that a learned potential had relaxed, and scaling its cell"}, "ground_state": {"method": "r²SCAN", "program": "our DFT code", "energy_above_hull_meV_per_atom": 62, "magnetic_order": "none"}, "notes_on_the_results": {"notes": ["Aligned by the mean electrostatic potential, HSE06's valence-band top lies 0.73 eV below r²SCAN's, and its conduction-band bottom 0.35 eV above r²SCAN's, whose gap is 4.42 eV with the supercell's settings. Unless it is said below, a deep level stays put while those edges move, so its depth changes by that edge's shift.", "At the level (+1/0) the electron is localised on a pair of Zr that were 3.26 Å apart. Its energy is taken from the orbital that it fills, in the distorted cell with that orbital empty, since r²SCAN would spread it out, and moves with the conduction-band bottom from r²SCAN to HSE06. It isn't known whether the defect can turn negative, since no starting structure put a second electron into the first one's distortion.", "At a charge of +1, it has 6 O at 2.38 to 2.52 Å, where Sr had 6 O at 2.47 to 2.62 Å. At a charge of 0 the defect has the localised electron. It is shared by two Zr, which close from 3.26 to 3.10 Å and hold 38% and 30% of its orbital.", "The competing phases have Pr only as trivalent, so a real phase with another valence could raise the defect's least cost. These energies put the crystal 62 meV per atom above its competing phases of other formulas, so it is taken as level with them, which narrows the chemical potentials' range or fixes them.", "At a charge of 0 the defect can capture a hole from the valence-band top, which frees 4.87 eV. The atoms then move, by 1.9 amu^½ Å in mass-weighted distance, and give 0.96 eV to phonons, so the emission peaks at 3.91 eV. Of that relaxation, 0.39 eV is the correction for the cell's size, mostly for the ions' polarisation beyond it. The motion and its forces are only those within the cell. By the forces that set off that motion, the phonons' mean energy is 64 meV, and so the Huang–Rhys factor is 15. That makes the band 0.58 eV wide at half its height in the cold, and 0.63 eV at 300 K. The two states' parabolas cross 4.0 eV up, which is the classical barrier to capture without light. Any error in HSE06's gap passes into these energies. Stiff modes rule the phonons' mean energy, so the Huang–Rhys factor is a lower bound. This isn't the light of a transition within Pr's own d or f shells, which wasn't calculated. The hole is taken from its band's edge, though by this method it first traps itself in this crystal, by 0.77 eV, which would lower the zero-phonon line by as much. In our tests in GaN, this method's emission peaks were 0.15 to 0.9 eV too low.", "The 4f electrons of Pr are held in the core, so any band edge, level or trapping that they would bring is left out. At a charge of −1 the extra electrons spread widely from each of the search's usual starting structures that settled in PBEsol, whose conduction band lies too low. So four distorted starting structures were relaxed again at a k-point where that band lies 0.19 eV higher. None gave a settled structure with those electrons localised in the gap. A DX centre isn't ruled out.", "By this method an electron also traps itself in the perfect crystal, by 0.35 eV, so no more than the rest of its depth binds it to the defect.", "O₂ is taken as no richer than at 1000 K and 1 bar, and all else is at 0 K. With the Fermi level less than 4.69 eV above the valence-band top its energy is below zero, so it would form until it had pushed the Fermi level back. No growth is in equilibrium with so unstable a crystal. Its own atoms' chemical potentials are on average 0.06 eV higher than those that are used, and one element's may be many times that, which would shift the formation energies, but not the levels.", "Only the nearest neighbours are listed, so longer bonds may be left out. HSE06 often makes so wide a gap too narrow, by a few tenths of an eV or, in the widest, by over 2 eV, so levels may lie further from one edge or both than is given, and one just inside the true gap may be missed. The edges' error also passes into the formation energies of charged states, and of those with a shallow or localised carrier."]}, "run_times": {"this_property": ["Our DFT code, r²SCAN single point (13 atoms, 48 k-points): 6 s on 4 vCPUs (AMD EPYC).", "Our DFT code, HSE06 single point with band energies (13 atoms, 30 k-points, bands at 6 k-points): 82 s on 16 vCPUs (AMD EPYC).", "Our DFT code, r²SCAN single point with band energies (13 atoms, 100 k-points, bands at 4 k-points): 10 s on 4 vCPUs (AMD EPYC).", "Our DFT code, r²SCAN DFPT Γ-point phonons, permittivity and Born charges with their ground state (13 atoms, 48 k-points, further k-points of its own for the field's response): 20 s on 16 vCPUs (AMD EPYC).", "pydefect, finite-size charge corrections, 17 runs: 2 to 4 s each on 4 vCPUs (AMD EPYC), summing to 46 s.", "Its runs, timed or not, include those on the perfect crystal, and any on an element, but not those behind its hull of competing phases."]}}